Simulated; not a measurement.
{"material": "amorphous Hf₄₈Si₂₅Zr₁₇Al₁₀ oxide", "nominal_atomic_percent": {"Al": 3.39, "Hf": 16.27, "O": 66.1, "Si": 8.47, "Zr": 5.76}, "how_its_cells_were_made": "The learned potential PET-MAD-S 1.6 cooled 6 melts of about 100 atoms (starting temperature 4200 to 4500 K) at 92 to 99 K/ps, with its pressure corrected to DFT's, to 45% of their starting temperature, and then to 300 K in a few ps. VASP, in r²SCAN+rVV10 without spin, then relaxed each glass's atoms and volume at 0 K. Springs kept the hot anions from pairing. So fast a quench leaves more disorder than a real glass has, and the composition may really crystallise or unmix.", "cell": "Number 3 of 6. One cell's values scatter about the glass's.", "atoms_in_the_cell": {"Al": 4, "Hf": 16, "O": 66, "Si": 9, "Zr": 5}, "structure": {"method": "A learned potential's quench, last relaxed in r²SCAN+rVV10 by our DFT code.", "cubic_cell_side_angstrom": 10.827, "positions_angstrom": {"Al": [[0.78, 3.82, 5.4], [10.13, 4.84, 8.2], [1.72, 0.68, 9.11], [3.97, 0.55, 5.77]], "Hf": [[6.25, 8.21, 0.69], [0.66, 7.66, 9.04], [4.14, 8.65, 8.04], [8.12, 8.6, 3.84], [0.62, 8.89, 1.85], [0.77, 4.61, 2.07], [4.22, 10.62, 2.66], [2.31, 8.61, 5.38], [8.85, 2.27, 7.16], [7.11, 0.59, 1.17], [4.26, 4.31, 2.98], [10.73, 6.89, 4.12], [6.58, 4.81, 7.75], [4.97, 7.28, 4.06], [1.72, 1.49, 2.91], [9.67, 9.79, 6.68]], "O": [[3.56, 6.04, 3.37], [4.57, 3.18, 4.58], [8.25, 1.96, 2.34], [7.51, 4.93, 6.0], [8.76, 1.16, 10.78], [4.75, 4.56, 6.85], [5.74, 1.28, 2.88], [1.99, 2.21, 9.98], [0.61, 6.56, 2.16], [8.07, 3.87, 3.71], [7.87, 10.22, 5.67], [1.23, 8.45, 3.73], [4.86, 6.73, 0.81], [6.11, 1.96, 0.04], [2.88, 4.41, 8.76], [6.45, 8.24, 5.24], [2.7, 10.05, 9.42], [5.87, 9.48, 7.52], [9.69, 8.38, 2.7], [4.68, 8.8, 10.08], [0.54, 2.52, 1.63], [1.36, 6.74, 5.57], [9.62, 8.28, 5.39], [0.0, 9.33, 8.23], [3.16, 1.09, 1.7], [5.74, 4.44, 9.69], [0.82, 10.15, 5.74], [1.27, 1.22, 7.5], [4.22, 6.62, 8.54], [8.42, 8.81, 8.37], [0.89, 5.82, 8.1], [0.25, 0.44, 10.07], [9.91, 1.0, 5.9], [6.02, 5.46, 3.86], [8.95, 0.55, 8.17], [3.41, 9.96, 6.6], [9.54, 6.49, 8.79], [10.4, 3.77, 6.71], [6.98, 6.66, 7.95], [7.77, 10.45, 3.09], [3.93, 1.96, 6.76], [4.48, 3.99, 0.94], [0.57, 10.77, 2.38], [5.58, 0.02, 5.21], [6.51, 7.93, 2.69], [1.93, 4.76, 0.23], [7.54, 7.2, 10.4], [1.07, 2.1, 4.93], [0.1, 3.76, 9.47], [3.87, 8.93, 3.86], [9.61, 4.16, 1.41], [3.98, 7.33, 5.96], [7.02, 4.09, 1.26], [2.38, 7.54, 10.28], [0.17, 4.77, 4.06], [2.18, 7.97, 7.62], [7.78, 9.7, 0.25], [10.66, 8.64, 10.72], [3.06, 0.59, 4.28], [8.41, 3.92, 8.35], [7.33, 2.15, 6.04], [2.37, 3.61, 2.92], [2.45, 4.15, 5.96], [2.77, 9.31, 1.32], [5.54, 10.06, 1.29], [8.56, 6.42, 4.02]], "Si": [[1.77, 3.78, 9.73], [8.1, 7.31, 8.9], [7.54, 5.23, 4.44], [0.73, 0.93, 6.02], [3.13, 8.99, 10.63], [3.96, 3.39, 6.05], [8.29, 3.58, 2.12], [6.38, 9.65, 6.03], [5.88, 3.52, 0.22]], "Zr": [[2.76, 5.93, 7.13], [3.89, 5.69, 10.36], [7.21, 1.24, 4.2], [10.43, 2.17, 10.81], [9.34, 10.12, 9.82]]}}, "density": {"method": "The volume that VASP's r²SCAN+rVV10 gave after the learned potential's quench.", "known_error": "It was 4% from the measured density (root mean square) in 45 oxide glasses and dense films.", "g_per_cm3": 6.19}, "thermal_conductivity": {"method": "Calculated by the harmonic theory of Allen and Feldman, in r²SCAN+rVV10 without spin, by our plane-wave PAW DFT code. That relaxed the cell's atoms again at its volume, to 0.003 eV/Å, and found its force constants by perturbation theory, at 500 eV and Γ. They were interpolated to 4×4×4 wavevectors, with the long-ranged forces of the Born charges. A mode's diffusivity sums its couplings to the others by the heat flux, and we gave that sum's delta function a Gaussian's standard deviation of 1.3 meV, which is four spacings of the lower half of the modes. The modes have Bose–Einstein statistics, and the structure is frozen at every temperature. Anharmonicity, the long free paths of sound waves, any electrons' heat and a film's interfaces are left out.", "known_error": "It usually reads low, and it failed its check on films. For about 55 bulk oxide glasses at room temperature, it gave a median 0.8 of the measured value, and 0.65 to 1.1 for eight in ten. About a quarter of those were measured as diffusivities, which we multiplied by our own heat capacities. For 19 oxide and nitride films the median was 0.8 too, but that range was 0.5 to 1.6, and it predicted the changes between one laboratory's films no better than assuming none. In–Zn and In–Ga–Zn oxides read 0.45 to 0.75, and no oxide of Hf or Zr could be checked. Other temperatures are nearly unchecked, and the cold values can be much lower still, as Si₃N₄'s was at 100 K.", "at_300_k_w_per_m_k": 0.711, "along_x_y_and_z_at_300_k_w_per_m_k": [0.677, 0.76, 0.694], "by_temperature_w_per_m_k": {"100 K": 0.339, "150 K": 0.475, "200 K": 0.579, "250 K": 0.655, "300 K": 0.711, "400 K": 0.783, "500 K": 0.826, "600 K": 0.852}}, "dielectric_response": {"method": "Perturbation theory in r²SCAN+rVV10 by our DFT code, on a shifted 2×2×2 mesh, with the ions' part from the harmonic modes at Γ. One soft mode can dominate that part in a cell.", "known_error": "These weren't themselves checked against measurements. In 356 oxide cells both constants were a median 2% above those of a method in VASP, whose static constant erred by about 25% against measured oxides. That one was 1.6 to 1.8 times too high for five of nine films with much La or Zr, and only 0.4 to 0.6 of the four highest measured constants, those of Nb₂O₅, SrTa₂O₆, LaLuO₃ and a bismuth borate.", "electronic_dielectric_constant": 3.57, "static_dielectric_constant": 12.3, "mean_born_charges_e": {"Al": 3.02, "Hf": 4.78, "O": -2.16, "Si": 3.37, "Zr": 4.79}}, "run_times": ["r²SCAN+rVV10 relaxation, perturbation theory with a field and Allen–Feldman sums in our DFT code (100 atoms): 713 s on 16 vCPUs (AMD EPYC)."]}